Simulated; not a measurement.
{"formula": "C18H28N2O2", "space_group": "P-1", "property": "band gap", "method": {"name": "HSE06, without phonons or spin–orbit coupling, but for the values that name the coupling", "program": "dft", "known_error": "In our tests on crystals of molecules or rare-gas atoms, HSE06's gap was 2 to 4.6 eV narrower than our G₀W₀'s and 3.8 narrower than one measured band gap, though 0.3 above one edge of absorption."}, "notes": ["Coordinates of k are in the reciprocal axes of the conventional cell."], "structure": {"cell": {"a": 6.072, "b": 8.109, "c": 8.548, "alpha": 70.68, "beta": 81.69, "gamma": 80.09}, "sites": [["C", "2i", -0.0029, 0.1992, 0.1028], ["C", "2i", 0.0392, 0.1687, 0.2819], ["C", "2i", 0.2156, 0.1691, 0.9972], ["C", "2i", 0.24, 0.2461, 0.4658], ["C", "2i", 0.333, 0.5549, 0.3902], ["C", "2i", 0.3824, 0.2821, 0.0124], ["C", "2i", 0.3776, 0.376, 0.4819], ["C", "2i", 0.4153, 0.2459, 0.1938], ["C", "2i", 0.4548, 0.6761, 0.4098], ["H", "2i", 0.0831, 0.6653, 0.9502], ["H", "2i", 0.1162, 0.7999, 0.6449], ["H", "2i", 0.1009, 0.0279, 0.3401], ["H", "2i", 0.1205, 0.888, 0.8986], ["H", "2i", 0.0751, 0.2597, 0.5352], ["H", "2i", 0.1408, 0.5049, 0.2607], ["H", "2i", 0.1836, 0.1992, 0.8674], ["H", "2i", 0.2866, 0.0295, 0.0419], ["H", "2i", 0.3214, 0.1102, 0.5213], ["H", "2i", 0.3187, 0.4219, 0.9582], ["H", "2i", 0.419, 0.8138, 0.3365], ["H", "2i", 0.4917, 0.1074, 0.2468], ["H", "2i", 0.4696, 0.6707, 0.7932], ["H", "2i", 0.4553, 0.7409, 0.0561], ["O", "2i", 0.1723, 0.6129, 0.2812], ["N", "2i", 0.2025, 0.2779, 0.2916]], "relaxed_in": "r²SCAN+rVV10", "starting_structure": "a measured one from the Crystallography Open Database"}, "values": {"band_gap_eV": 4.24, "gap_type": "indirect", "valence_top_at": "zone-boundary point k = (0, 0.5, 0)", "conduction_bottom_at": "zone-boundary point k = (0.5, 0.5, 0)", "least_direct_gap_eV": 4.42, "least_direct_gap_at": "zone-boundary point k = (0.5, 0.5, 0)", "band_gap_with_spin_orbit_eV": 4.24}, "ground_state": {"method": "r²SCAN+rVV10", "program": "dft", "energy_above_hull_meV_per_atom": 120, "band_gap_eV": 3.43, "magnetic_order": "none"}, "notes_on_the_results": {"notes": ["Spin–orbit coupling doesn't change the gap in r²SCAN on this structure, and so is taken not to change HSE06's.", "The remaining notes are on the crystal's structure and ground state.", "Its volume ends 8% smaller than in the measured structure from which it began. The calculation leaves out thermal and zero-point expansion."]}, "run_times": {"this_property": ["HSE06 single point with band energies (50 atoms, 12 k-points, bands at 4 k-points): 21 s on 16 vCPUs (AMD EPYC).", "r²SCAN single point, 2 runs (50 atoms): 6 s (24 k-points) and 9 s (96 k-points) on 16 vCPUs (AMD EPYC).", "r²SCAN single point with band energies, 3 runs (50 atoms, 24 k-points): from 12 s (bands at 45 k-points) to 13 s (bands at 125 k-points) on 16 vCPUs (AMD EPYC), summing to 37 s.", "r²SCAN+SOC single point with band energies (50 atoms, 24 k-points, with a search for the band edges over many further k-points): 21 s on 16 vCPUs (AMD EPYC).", "Together these used 25 vCPU-minutes.", "Of these, the runs added for a study of the band edges with spin–orbit coupling (methods run: r²SCAN, r²SCAN+SOC) used 19 vCPU-minutes.", "A calculation may also rest on runs that weren't added for it."]}}